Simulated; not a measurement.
{"formula": "Ba2IrZnN", "space_group": "P4/mmm", "property": "orbital make-up of the electronic states", "method": {"name": "r²SCAN+rVV10, with Löwdin's projections of the states", "program": "our DFT code", "known_error": "In our tests on 61 crystals, our DFT code and VASP agreed within 0.05 eV on a centre and 1 point on a share nine times in ten, but another choice of orbitals often changes a share by 10 to 60% of itself, and typically moves a centre by 0.1 eV, or by 0.3 for an early metal's d and 0.7 for a metal's p."}, "notes": ["Our DFT code projects the states on free atoms' orbitals, made orthogonal by Löwdin's method, and our own script averages over energy, so counts and shares are approximate.", "A shell's centre is the mean energy of the middle 80% of its filled states, over all its element's atoms, and its marks are the means around their 10% and 90% points. Its count includes its share of the bonds, so a formally empty shell has one too.", "What a shell has below the lowest energy that is counted, as in the 2s bands of N, O and F, is left out, so its count can be short.", "In our tests against measurement (in arXiv:1505.05245 and arXiv:2007.11150), r²SCAN put the d states of Zn and Cd 1.6 to 3.2 eV too high.", "Energies are from the Fermi level, and states are counted down to −12 eV, or −17 for Ba 5p and Zn 3d. A shell may have gaps between its marks, so its centre is a mean and needn't be a level. Weight in a distant band can pull a mark far out, and the centre too.", "Densities of states are of both spins, and are converged to about 5%, except beside narrow peaks and in dips. Those at the Fermi level are averaged over about 0.1 eV, so beside a steep edge they take in its tail.", "The rest of the states lies in shells that aren't named, such as most elements' outer s, or in no orbital, as between the atoms. Most metals' empty p shells aren't projected on, so their neighbours' counts and shares take in part of that weight.", "The empty d shell of Ba is projected on for the shares, and not for the counts.", "The d shell of Ba is wide enough to take in part of the neighbours' states, so its weight at the Fermi level can be too high.", "These states are calculated without spin–orbit coupling, which would split Ba 5p and Ir 5d."], "values": {"filled_shells": {"Ba 5p": {"electrons_per_atom": 6.0, "centre_eV": -13.72, "lower_mark_eV": -14.2, "upper_mark_eV": -13.2}, "Ir 5d": {"electrons_per_atom": 7.7, "centre_eV": -2.86, "lower_mark_eV": -5.8, "upper_mark_eV": -1.6}, "Zn 3d": {"electrons_per_atom": 10.0, "centre_eV": -7.61, "lower_mark_eV": -7.7, "upper_mark_eV": -7.5}, "N 2p": {"electrons_per_atom": 4.2, "centre_eV": -4.8, "lower_mark_eV": -7.4, "upper_mark_eV": -1.9}}, "states_at_the_fermi_level_per_eV_per_atom": 0.44, "mean_states_per_eV_per_atom_in_ranges_from_the_fermi_level": {"−1.5 to 0 eV": 0.37, "−0.3 to 0 eV": 0.43, "0 to 0.3 eV": 0.47, "0 to 1.5 eV": 0.61}, "shares_at_the_fermi_level_percent": {"Ba 5d": 49, "Ir 5d": 14, "N 2p": 5, "the rest": 32}, "states_at_the_fermi_level_per_eV_per_atom_of_its_element": {"Ba 5d": 0.54, "Ir 5d": 0.31, "Zn 3d": 0.004, "N 2p": 0.12}}, "structure": {"cell": {"a": 5.751, "c": 3.768}, "sites": [["Ba", "2e", 0, 0.5, 0.5], ["Ir", "1a", 0, 0, 0], ["Zn", "1c", 0.5, 0.5, 0], ["N", "1b", 0, 0, 0.5]], "relaxed_in": "r²SCAN+rVV10", "starting_structure": "a calculated one from the Alexandria database"}, "ground_state": {"method": "r²SCAN+rVV10", "program": "our DFT code", "energy_above_hull_meV_per_atom": 47, "magnetic_order": "none"}, "notes_on_the_results": {"notes": ["Within 1.5 eV of the Fermi level the density of states, per eV and atom and averaged over about 0.1 eV, is highest (0.97) at +1.45 eV. Within 1.5 eV of the Fermi level it is lowest (0.19) at the lower end of that range."]}, "run_times": {"this_property": ["Our DFT code, r²SCAN+rVV10 single point with density of states, 2 runs (5 atoms, 360 k-points, 2,448-point k-mesh for the density of states): 32 to 34 s each on 4 vCPUs (AMD EPYC).", "Of these, the runs added for the analysis of the shells (methods run: r²SCAN+rVV10) used 2.3 vCPU-minutes.", "Of these, the runs added for the analysis of the Fermi level (methods run: r²SCAN+rVV10) used 2.1 vCPU-minutes.", "A calculation may also rest on runs that weren't added for it."]}}